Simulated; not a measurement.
{"material": "amorphous SiO₂/largely crystalline HfO₂ with an oxide layer of 75% Ce and 25% Lu", "family": "dipole layers between amorphous silica and largely crystalline hafnia", "design": {"dopant": "Lu", "codopant": "Ce", "share": 75}, "added_cations_1e14_per_cm2": {"Ce": 5.44, "Lu": 1.81}, "method": "Learned potentials made this structure. NEP89 quenched the two films, and PET-MAD relaxed them, and then, with every mass set to 25 u, melted the middle of the stack at 5000 K, held it at 3200 K for 4.5 ps, cooled it to 1400 K in 9 ps and then to 100 K, and relaxed it. r²SCAN at 500 eV (PAW, Γ point, dipole correction) then relaxed it for up to 12 steps, towards 0.12 eV/Å. Atoms tagged 0 stayed where the potentials put them, and those tagged 2 moved as one body. The undoped stacks' and crystalline oxides' values were calculated beforehand in the DFT code, with the same PAW files. A threshold shift is the vacuum step of a blank, which is the same stack with a layer of HfO₂, less this stack's.", "check_against_measurements": "This method missed its check: for six elements, differences between mean shifts were 0.32 V off, where 0.25 was allowed and predicting no change gives 0.44. That supports a large change's direction, and not its size. The other quantities are unchecked. No measured shift was compared for Ce. No measured shift was compared for Lu.", "limits": "There is no silicon channel, gate metal or fixed charge, and the layer was put at the interface by hand. The potentials have no explicit long-range electrostatics. PET-MAD's energies favour large dipoles more than r²SCAN's do, so it probably exaggerates differences between layers. The slab's free faces can set its gap. The melt's height is fixed by an assumed volume for each oxide, which the added thickness mostly repeats.", "note": "This is one small glass. Its step scatters from glass to glass by 0.6 to 1.2 V, depending on the layer, so only the mean of many is a prediction. A state's shares are as the DFT code divides it among the atoms, and another division would give other shares.", "zero_of_the_shifts": "The blank only adds HfO₂ to HfO₂, which should shift nothing, yet its vacuum step lies 0.26 ± 0.05 V from that of the stack with no layer, for an unknown cause. So the zero of these shifts is unsure by about that much, and those from the blank were mostly more negative than the measured ones.", "threshold_shift_of_all_cells_V": {"mean": -0.427, "standard_error": 0.062, "cells": 127, "mean_from_the_stack_with_no_layer": -0.159}, "r2SCAN": {"vacuum_step_hafnia_less_silica_eV": -0.513, "slab_gap_eV": 1.243, "highest_filled_state_shares": {"O": 0.95, "Si": 0.0, "Hf": 0.05, "Ce": 0.0, "Lu": 0.0}, "lowest_empty_state_shares": {"O": 0.03, "Si": 0.0, "Hf": 0.0, "Ce": 0.97, "Lu": 0.0}, "threshold_shift_V": -1.109, "largest_force_left_eV_per_angstrom": 0.475, "dopants": {"Ce": {"effective_coordination_number": 5.11, "oxygen_bond_angstrom": 2.235, "share_of_its_oxygens_on_Si": 0.3, "share_of_its_oxygens_on_Hf": 0.74}, "Lu": {"effective_coordination_number": 4.73, "oxygen_bond_angstrom": 2.192, "share_of_its_oxygens_on_Si": 0.56, "share_of_its_oxygens_on_Hf": 0.33}}, "Si_O_Si_bridges": 43, "oxygens_on_one_Si": 11, "O_O_bonds": 0}, "structure_from_the_learned_potentials": {"cell_angstrom": [10.5, 10.5, 29.0], "elements": "O Si O Si O O O Si Si Si Si O O O O O O O Si O O O O O O O O Si Si O O O Si Si Si Si O O O O O Si O Si Si O O Si O O O Si Si Si O O Si O O O O O O O O O O Si Si O O Si O O O O Hf O Hf O Hf O O O O O O O Hf O O O O Hf O Hf Hf Hf Hf Hf O O O O O O O O Hf Hf O O O O O O O O Hf Hf O O Hf O Hf O O Hf O Hf O Hf O O Hf O Hf O Hf Hf O Hf O O Ce Ce O O Ce O O O O Lu O O O O O O O O Lu Ce Ce Ce O", "tags": "11100011011101111000110011011101001011001111000111100000000100000100000112211211111112122112122122112222121111211122211212222222211211212212112211111111111111111111111", "positions_angstrom": [[0.65, 3.376, 11.272], [4.289, 5.095, 11.221], [6.846, 2.849, 9.774], [8.991, 2.382, 6.244], [5.299, 9.043, 7.144], [9.316, 6.219, 5.158], [4.55, 9.204, 11.824], [7.86, 0.383, 11.845], [4.609, 7.704, 7.727], [2.189, 2.91, 11.637], [3.462, 3.258, 16.177], [1.722, 10.496, 10.176], [9.418, 9.768, 7.506], [2.718, 0.127, 14.683], [7.137, 5.448, 9.736], [8.178, 4.238, 11.876], [4.159, 5.172, 9.601], [3.86, 3.095, 8.032], [1.38, 1.75, 6.604], [6.755, 5.609, 5.151], [3.057, 4.313, 11.926], [4.604, 7.873, 9.342], [10.026, 8.776, 5.158], [5.055, 3.831, 5.892], [5.632, 4.318, 11.585], [8.22, 0.796, 10.251], [8.08, 2.36, 7.598], [4.004, 8.064, 10.833], [0.514, 4.747, 10.325], [7.89, 9.183, 12.126], [10.437, 7.407, 7.356], [6.886, 6.678, 13.776], [5.292, 5.45, 5.825], [2.692, 6.386, 6.176], [2.67, 0.983, 9.321], [8.342, 5.941, 8.784], [4.316, 6.664, 11.699], [9.702, 5.258, 9.493], [0.071, 2.704, 6.517], [8.96, 0.892, 5.54], [1.732, 4.347, 9.334], [1.115, 9.114, 10.67], [0.895, 5.99, 11.284], [9.421, 9.124, 12.874], [9.948, 10.167, 6.008], [8.339, 5.241, 7.344], [8.464, 3.611, 5.326], [7.494, 1.573, 8.987], [9.33, 0.439, 12.635], [4.347, 2.156, 15.335], [2.365, 1.941, 12.901], [4.161, 2.634, 6.51], [5.199, 0.071, 7.659], [8.218, 5.172, 5.724], [0.951, 0.298, 6.005], [2.693, 2.35, 5.838], [10.4, 7.28, 5.725], [2.547, 5.174, 7.269], [3.906, 0.121, 8.637], [10.422, 8.626, 9.706], [8.208, 7.57, 8.625], [5.4, 6.366, 7.192], [3.919, 6.022, 5.141], [6.625, 0.3, 8.366], [1.715, 1.569, 8.167], [3.032, 2.146, 10.409], [4.995, 1.237, 6.532], [9.597, 8.398, 8.356], [3.162, 4.442, 8.596], [3.12, 7.67, 7.07], [1.366, 6.71, 5.324], [7.035, 4.154, 10.749], [9.657, 9.342, 14.484], [1.862, 9.663, 23.854], [1.863, 6.165, 23.859], [8.309, 9.01, 17.115], [9.412, 4.546, 19.6], [1.86, 2.662, 23.855], [6.952, 9.748, 18.396], [2.781, 0.824, 17.878], [4.083, 0.871, 19.649], [1.319, 6.911, 15.67], [9.28, 6.233, 15.809], [2.985, 9.545, 19.724], [2.815, 6.618, 20.023], [4.267, 4.415, 21.845], [4.312, 6.224, 17.918], [9.517, 4.42, 21.844], [3.013, 7.913, 23.43], [5.497, 9.743, 20.158], [0.292, 9.648, 20.167], [9.52, 7.912, 21.846], [7.465, 4.213, 19.403], [3.009, 0.913, 23.427], [6.788, 0.915, 22.042], [3.259, 6.778, 16.216], [0.427, 9.663, 22.325], [5.678, 6.164, 22.329], [4.27, 7.934, 19.604], [9.626, 7.859, 19.727], [9.514, 0.919, 21.842], [1.542, 4.415, 22.04], [9.553, 9.667, 23.793], [9.551, 2.667, 23.795], [5.978, 8.007, 18.267], [9.555, 6.164, 23.801], [5.351, 0.508, 17.802], [0.047, 6.116, 20.266], [1.48, 9.667, 18.281], [1.396, 2.499, 18.396], [6.792, 4.416, 22.039], [8.437, 6.495, 18.876], [7.871, 1.199, 18.6], [5.515, 6.187, 20.196], [4.263, 0.914, 21.845], [7.114, 6.164, 23.858], [4.304, 9.666, 23.803], [1.886, 2.691, 16.321], [3.923, 10.431, 16.248], [8.259, 0.915, 23.427], [2.671, 2.416, 19.918], [4.304, 6.162, 23.798], [8.263, 7.914, 23.429], [1.547, 7.914, 22.039], [3.01, 4.412, 23.429], [7.111, 2.666, 23.856], [6.794, 7.913, 22.041], [5.674, 2.666, 22.329], [7.113, 9.663, 23.856], [9.411, 0.76, 19.785], [9.578, 7.378, 12.995], [5.675, 9.663, 22.33], [3.866, 7.378, 14.491], [8.285, 9.468, 19.88], [0.424, 2.665, 22.326], [3.251, 8.716, 17.173], [8.261, 4.415, 23.428], [1.538, 0.914, 22.038], [6.532, 6.028, 18.427], [0.426, 6.166, 22.329], [5.426, 2.426, 20.024], [9.897, 8.254, 16.201], [4.269, 7.92, 21.848], [4.301, 2.664, 23.797], [1.36, 6.759, 13.147], [6.405, 2.807, 18.039], [6.531, 4.633, 17.012], [4.14, 3.306, 17.669], [0.649, 0.966, 14.588], [0.222, 0.836, 18.312], [0.763, 9.812, 16.351], [5.258, 9.986, 14.79], [9.9, 3.776, 17.786], [4.452, 1.006, 13.383], [10.144, 2.606, 14.97], [10.375, 2.693, 20.124], [0.53, 9.12, 12.187], [2.376, 8.092, 10.739], [1.726, 4.524, 18.334], [3.144, 4.768, 15.645], [0.354, 5.11, 13.848], [0.317, 7.975, 18.109], [5.521, 8.267, 13.532], [3.435, 4.74, 19.603], [0.396, 4.673, 16.07], [8.484, 5.565, 13.66], [6.47, 0.967, 12.414]]}, "structure_after_r2SCAN": {"cell_angstrom": [10.5, 10.5, 29.0], "elements": "O Si O Si O O O Si Si Si Si O O O O O O O Si O O O O O O O O Si Si O O O Si Si Si Si O O O O O Si O Si Si O O Si O O O Si Si Si O O Si O O O O O O O O O O Si Si O O Si O O O O Hf O Hf O Hf O O O O O O O Hf O O O O Hf O Hf Hf Hf Hf Hf O O O O O O O O Hf Hf O O O O O O O O Hf Hf O O Hf O Hf O O Hf O Hf O Hf O O Hf O Hf O Hf Hf O Hf O O Ce Ce O O Ce O O O O Lu O O O O O O O O Lu Ce Ce Ce O", "tags": "11100011011101111000110011011101001011001111000111100000000100000100000112211211111112122112122122112222121111211122211212222222211211212212112211111111111111111111111", "positions_angstrom": [[0.634, 3.358, 11.198], [4.326, 5.072, 11.184], [6.915, 2.776, 9.802], [8.991, 2.382, 6.244], [5.299, 9.043, 7.144], [9.316, 6.219, 5.158], [4.703, 9.209, 11.667], [8.122, 0.279, 11.658], [4.609, 7.704, 7.727], [2.174, 2.924, 11.59], [3.88, 2.994, 15.614], [1.759, 10.481, 10.196], [9.418, 9.768, 7.506], [3.153, -0.096, 14.234], [7.149, 5.425, 9.753], [8.214, 4.164, 11.862], [4.172, 5.178, 9.576], [3.86, 3.095, 8.032], [1.38, 1.75, 6.604], [6.755, 5.609, 5.151], [3.014, 4.372, 11.852], [4.669, 7.839, 9.323], [10.026, 8.776, 5.158], [5.055, 3.831, 5.892], [5.632, 4.238, 11.544], [8.433, 0.695, 10.069], [8.08, 2.36, 7.598], [4.065, 8.04, 10.791], [0.481, 4.712, 10.243], [8.089, 9.065, 12.137], [10.437, 7.407, 7.356], [7.122, 6.512, 13.71], [5.292, 5.45, 5.825], [2.692, 6.386, 6.176], [2.674, 0.981, 9.314], [8.342, 5.941, 8.784], [4.381, 6.646, 11.664], [9.671, 5.175, 9.413], [0.071, 2.704, 6.517], [8.96, 0.892, 5.54], [1.732, 4.312, 9.302], [1.162, 9.076, 10.65], [0.786, 6.054, 11.086], [9.588, 9.148, 12.983], [9.948, 10.167, 6.008], [8.339, 5.241, 7.344], [8.464, 3.611, 5.326], [7.551, 1.535, 8.955], [9.562, 0.354, 12.44], [4.826, 2.058, 14.715], [2.357, 1.947, 12.827], [4.161, 2.634, 6.51], [5.199, 0.071, 7.659], [8.218, 5.172, 5.724], [0.951, 0.298, 6.005], [2.693, 2.35, 5.838], [10.4, 7.28, 5.725], [2.547, 5.174, 7.269], [3.906, 0.121, 8.637], [10.453, 8.621, 9.693], [8.208, 7.57, 8.625], [5.4, 6.366, 7.192], [3.919, 6.022, 5.141], [6.625, 0.3, 8.366], [1.715, 1.569, 8.167], [3.057, 2.152, 10.387], [4.995, 1.237, 6.532], [9.597, 8.398, 8.356], [3.162, 4.442, 8.596], [3.12, 7.67, 7.07], [1.366, 6.71, 5.324], [7.072, 4.104, 10.745], [9.718, 9.584, 14.551], [2.272, 9.272, 23.194], [2.272, 5.774, 23.198], [8.999, 8.453, 17.09], [9.692, 4.218, 19.064], [2.27, 2.272, 23.194], [7.328, 9.371, 17.964], [3.185, 0.426, 17.28], [4.491, 0.531, 19.034], [1.711, 6.573, 15.174], [9.63, 5.846, 15.67], [3.388, 9.224, 19.242], [3.226, 6.247, 19.299], [4.677, 4.024, 21.184], [4.817, 5.738, 17.273], [9.926, 4.03, 21.183], [3.422, 7.523, 22.769], [5.915, 9.332, 19.513], [0.654, 9.296, 19.501], [9.93, 7.522, 21.185], [7.748, 3.766, 18.635], [3.419, 0.523, 22.766], [7.197, 0.525, 21.381], [3.671, 6.432, 15.793], [0.836, 9.272, 21.664], [6.087, 5.774, 21.668], [4.664, 7.564, 18.946], [9.933, 7.532, 19.006], [9.923, 0.529, 21.182], [1.952, 4.024, 21.38], [9.963, 9.276, 23.132], [9.961, 2.277, 23.134], [6.411, 7.632, 17.551], [9.964, 5.774, 23.14], [5.722, 0.101, 17.209], [0.407, 5.757, 19.592], [1.906, 9.259, 17.807], [1.757, 2.14, 17.876], [7.201, 4.026, 21.378], [8.722, 6.049, 18.456], [8.278, 0.782, 17.887], [5.914, 5.814, 19.519], [4.673, 0.524, 21.184], [7.524, 5.774, 23.197], [4.714, 9.275, 23.142], [2.331, 2.346, 15.786], [4.285, 9.859, 15.775], [8.668, 0.525, 22.766], [3.081, 2.062, 19.325], [4.714, 5.772, 23.137], [8.673, 7.523, 22.768], [1.956, 7.524, 21.378], [3.419, 4.022, 22.768], [7.52, 2.276, 23.195], [7.204, 7.523, 21.38], [6.083, 2.275, 21.668], [7.522, 9.273, 23.195], [9.803, 0.394, 19.125], [9.837, 7.464, 13.51], [6.084, 9.273, 21.669], [4.398, 7.472, 14.358], [8.625, 9.192, 19.483], [0.834, 2.274, 21.665], [3.696, 8.223, 16.932], [8.671, 4.025, 22.768], [1.948, 0.523, 21.377], [6.918, 5.62, 17.704], [0.836, 5.775, 21.668], [5.848, 2.034, 19.358], [10.338, 7.921, 15.706], [4.678, 7.53, 21.187], [4.71, 2.274, 23.136], [1.485, 6.611, 12.936], [6.825, 2.389, 17.251], [7.066, 4.266, 16.182], [4.595, 2.982, 17.089], [1.036, 0.759, 14.423], [0.619, 0.46, 17.604], [1.39, 9.288, 15.765], [5.757, 9.89, 14.401], [10.332, 3.411, 17.348], [4.738, 0.825, 12.997], [10.446, 2.462, 14.746], [10.794, 2.278, 19.517], [0.644, 8.984, 12.188], [2.444, 8.064, 10.701], [2.203, 4.143, 17.679], [3.498, 4.49, 15.067], [0.448, 4.936, 13.494], [0.876, 7.513, 17.56], [6.024, 8.222, 13.174], [3.893, 4.333, 19.021], [0.836, 4.311, 15.669], [8.6, 5.243, 13.801], [6.731, 0.887, 12.125]]}, "run_times": ["melt and quench of 2 cells with the learned potential PET-MAD, 64 runs (167 atoms): 2,022 to 11,481 s each on 4 vCPUs (AMD EPYC, Intel Xeon).", "r²SCAN relaxation, 128 runs (167 atoms): 419 to 11,751 s each on 16 vCPUs (AMD EPYC, Intel Xeon).", "HSE06 single point, 4 runs (167 atoms): 603 to 1,278 s each on 16 vCPUs (AMD EPYC, Intel Xeon)."]}